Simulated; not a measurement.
{"formula": "MgZn7Se8", "space_group": "F-43m", "property": "surface energy and band edges", "of": {"face": "(3 3 1)", "terminations": ["4 Se, with 4 Zn at 0.34 Å beneath it as cut", "MgZn3, with 4 Se at 0.32 Å beneath it as cut"]}, "method": {"name": "r²SCAN on a slab", "program": "dft"}, "notes": ["The cut breaks 7.8 Zn–Se (2.45 to 2.47 Å) and 0.7 Mg–Se (2.53 Å) bonds per nm², for the two new faces together.", "The slab's two sides differ, so its energy and stress are their means, and any pair of numbers is in the order of the terminations.", "The slab is bare and stoichiometric. A learned potential (PET-OMat) chose its cut.", "The remaining notes are on the crystal's structure and ground state.", "The gap in r²SCAN is typically 20 to 30% too narrow, by our tests."], "caution": "Some of these results are doubtful; see the notes after them.", "structure": {"cell": {"a": 11.402}, "sites": [["Mg", "4a", 0, 0, 0], ["Zn", "4b", 0.5, 0.5, 0.5], ["Zn", "24g", 0, 0.25, 0.25], ["Se", "16e", 0.128, 0.128, 0.128], ["Se", "16e", 0.6251, 0.6251, 0.6251]], "relaxed_in": "r²SCAN", "starting_structure": "an ordered model of a disordered alloy, made by putting other elements into a structure from the Materials Project or the Crystallography Open Database and relaxing it with the learned potential PET-OMat", "slab": {"atoms": 96, "thickness_A": 15.7, "surface_cell": {"a": 8.06, "b": 18.03, "gamma": 77.1}}}, "values": {"mean_surface_energy_J_per_m2": null, "ionisation_energy_eV": null, "electron_affinity_eV": null}, "ground_state": {"method": "r²SCAN", "program": "dft", "energy_above_hull_meV_per_atom": 9, "magnetic_order": "none"}, "notes_on_the_results": {"notes": ["As cut, the slab seems to have an electric field inside, from a polar cut or from charge that passes between its sides, and it wasn't relaxed. Another termination of this face needn't have one. Such a field tilts a slab's levels, and makes its energy depend on its thickness. So its figures are unreliable, and none is given as a value."], "on_the_method": {"known_error": "None applies, since it gives no value."}}, "run_times": {"this_property": ["The learned potential PET-OMat, first guess at the structure, which DFT may not use (16 atoms): 13 s on 4 vCPUs (AMD EPYC).", "The learned potential PET-OMat, screening and relaxations of candidate slabs, 4 runs (at most 128 atoms): from 60 s (1 face) to 2.3 min (7 faces) on 16 vCPUs, summing to 5.7 min.", "r²SCAN single point, 16 runs: from 16 s (16 atoms, 66 k-points) to 13 min (128 atoms, 21 k-points, cell with vacuum) on 16 vCPUs (AMD EPYC), summing to 52 min.", "r²SCAN single point, 5 runs: from 19 s (16 atoms, 36 k-points) to 58 s (16 atoms, 90 k-points) on 4 vCPUs (AMD EPYC), summing to 2.6 min.", "r²SCAN relaxation in a fixed cell, 4 runs (4 k-points, cell with vacuum): from 15 s (32 atoms, 4 steps) to 48 s (80 atoms, 4 steps) on 16 vCPUs (AMD EPYC), summing to 1.9 min.", "r²SCAN single point with band energies, 2 runs (cell with vacuum): 41 s (48 atoms, 9 k-points, bands at 11 k-points) and 3.0 min (80 atoms, 6 k-points, bands at 14 k-points) on 16 vCPUs (AMD EPYC).", "r²SCAN single point with band energies (16 atoms, 3×3×3 k-mesh, bands at 1 k-point): 11 s on 4 vCPUs (AMD EPYC).", "HSE06 single point (16 atoms, 3×3×3 k-mesh): 15 s on 16 vCPUs (AMD EPYC).", "HSE06 single point, 2 runs (4 k-points, cell with vacuum): 6.5 min (32 atoms) and 42 min (48 atoms) on 16 vCPUs (AMD EPYC).", "Together these used 30 vCPU-hours.", "These runs were for 6 cuts of its faces together."]}}